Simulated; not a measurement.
{"formula": "NpH3", "space_group": "Cmc2_1", "property": "electric field gradients and quadrupole couplings", "method": {"name": "r²SCAN", "program": "dft", "known_error": "In our tests on 74 crystals, none a known magnet or with a U, 83 quadrupole couplings lay typically 10% from the measured ones, but small ones can be far off, and in four salts with nearly degenerate d orbitals Fe's Mössbauer splittings were mostly 1.6 to 3 times too large."}, "notes": ["The gradients are for atoms at rest. Vzz is the tensor's principal value of largest size. A coupling is the size of eQVzz/h, for the isotope's tabulated quadrupole moment Q (Stone, IAEA, INDC(NDS)-0833, 2021). A site's number counts its element's sites in the structure's order.", "Spin–orbit coupling is left out, which can move the gradients at and beside Np. In our tests it moved some heavy elements' by next to nothing, and Bi's in Bi₂Se₃ by over half.", "The gradients are those of the magnetic state, whose order, uneven filling of the orbitals or slight distortion can give a site a gradient or an asymmetry that the structure's symmetry forbids. Where it makes a site's atoms differ, the largest is given. An NQR line leaves out the hyperfine field of that order, which would split it.", "Our tests had no ²H.", "The remaining notes are on the crystal's structure and ground state.", "A partly filled 5f shell has several states in r²SCAN, and a calculation can end in one that is up to 0.1 eV per atom above the lowest, with another gap and another ranking of the magnetic orders. An order of the 5f electrons can distort a crystal far more here than it really does: in our tests it strained a cubic one by 3.5%.", "The ground state's moments on neptunium are the spins alone, without the orbital moments that spin–orbit coupling brings. The real moments on neptunium, and their order, may be quite different, or they may vanish.", "r²SCAN puts the filled 5f levels of neptunium too high and the empty ones too low, so the real gap may be much wider than r²SCAN's.", "The ground state's two gaps alone don't show whether spin–orbit coupling has inverted the bands.", "With spin–orbit coupling a gap in r²SCAN is usually too narrow, unless the bands are inverted, so it needn't be nearer the real one than the gap without.", "r²SCAN can choose the wrong magnetic order, or give one to a crystal that really has none."], "caution": "The crystal's structure or ground state is in some doubt; see the notes after the results.", "values": {"sites": {"Np1": {"Vzz_1e21_V_per_m2": null}, "Np2": {"Vzz_1e21_V_per_m2": null}, "H1": {"Vzz_1e21_V_per_m2": 0.166, "asymmetry": 0.59, "Vzz_axis": "at 24° to the line to its nearest atom, an H", "isotope": "2H", "quadrupole_coupling_size_MHz": 0.011, "highest_NQR_line_MHz": 0.01}, "H2": {"Vzz_1e21_V_per_m2": -0.24, "asymmetry": 0.68, "Vzz_axis": "at 67° to the line to its nearest atom, an H", "isotope": "2H", "quadrupole_coupling_size_MHz": 0.016, "highest_NQR_line_MHz": 0.015}, "H3": {"Vzz_1e21_V_per_m2": -0.61, "asymmetry": 0.04, "Vzz_axis": "along c", "isotope": "2H", "quadrupole_coupling_size_MHz": 0.042, "highest_NQR_line_MHz": 0.032}, "H4": {"Vzz_1e21_V_per_m2": -0.25, "asymmetry": 0.57, "Vzz_axis": "at 67° to the line to its nearest atom, an H", "isotope": "2H", "quadrupole_coupling_size_MHz": 0.017, "highest_NQR_line_MHz": 0.015}, "H5": {"Vzz_1e21_V_per_m2": -0.48, "asymmetry": 0.03, "Vzz_axis": "along c", "isotope": "2H", "quadrupole_coupling_size_MHz": 0.033, "highest_NQR_line_MHz": 0.025}, "H6": {"Vzz_1e21_V_per_m2": 0.164, "asymmetry": 0.46, "Vzz_axis": "at 23° to the line to its nearest atom, an H", "isotope": "2H", "quadrupole_coupling_size_MHz": 0.011, "highest_NQR_line_MHz": 0.01}}}, "structure": {"cell": {"a": 11.281, "b": 6.524, "c": 6.725}, "sites": [["Np", "4a", 0, 0.1667, 0], ["Np", "8b", 0.166, 0.3347, 0.5002], ["H", "4a", 0, 0.1527, 0.3424], ["H", "4a", 0, 0.1954, 0.6574], ["H", "4a", 0, 0.4981, 0.9392], ["H", "8b", 0.1517, 0.3469, 0.1574], ["H", "8b", 0.1665, 0.0008, 0.5864], ["H", "8b", 0.1733, 0.3253, 0.8426]], "relaxed_in": "r²SCAN", "starting_structure": "a calculated one from the Materials Project"}, "ground_state": {"method": "r²SCAN", "program": "dft", "energy_above_hull_meV_per_atom": 41, "magnetic_order": "ferrimagnetic", "kind_of_order_is_decided_in_this_method": false}, "notes_on_the_results": {"notes": ["In 10²¹ V/m², Vzz comes out as −10.4 (asymmetry 0.13) at Np1 and −9.5 (asymmetry 0.07) at Np2. That isn't given as a value, since the f shell may be partly filled, and this calculation can't be relied on for which of its orbitals are filled.", "The remaining notes are on the crystal's structure and ground state.", "The crystal's relaxation moved far from the starting structure.", "The crystal's structure is within 0.1 Å of space group P6_3cm.", "The crystal's relaxation began in space group P-3c1 with 24 atoms in the primitive cell, and didn't keep that symmetry.", "The crystal lies 41 meV per atom above another structure of this formula, one built by analogy with a form of UH₃, in space group Pm-3n.", "The magnetic order is undecided, since the order that was lowest in rougher runs has no final run on this structure.", "The pattern of the opposed spins is in doubt, since the order that was lowest in rougher runs seems to lack a change of structure by which the ground state gained."]}, "run_times": {"this_property": ["r²SCAN single point with electric field gradients (24 atoms, 486 k-points, spin-polarised): 4.6 min on 16 vCPUs (AMD EPYC)."]}}